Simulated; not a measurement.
{"formula": "Ba6SrCa2", "space_group": "P-6m2", "property": "electric field gradients and quadrupole couplings", "method": {"name": "r²SCAN", "program": "dft", "known_error": "In our tests on 74 crystals, none a known magnet or with a U, 83 quadrupole couplings lay typically 10% from the measured ones, but small ones can be far off, and in four salts with nearly degenerate d orbitals Fe's Mössbauer splittings were mostly 1.6 to 3 times too large."}, "notes": ["The gradients are those of the magnetic state, whose order, uneven filling of the orbitals or slight distortion can give a site a gradient or an asymmetry that the structure's symmetry forbids. An NQR line leaves out the hyperfine field of that order, which would split it."], "caution": "Some of these results are doubtful; see the notes after them.", "values": {"sites": null}, "structure": {"cell": {"a": 4.403, "c": 32.503}, "sites": [["Ba", "2g", 0, 0, 0.2303], ["Ba", "2g", 0, 0, 0.4385], ["Ba", "2h", "1/3", "2/3", 0.1125], ["Sr", "1a", 0, 0, 0], ["Ca", "2h", "1/3", "2/3", 0.3338]], "relaxed_in": "r²SCAN", "starting_structure": "a calculated one from the Alexandria database"}, "ground_state": {"method": "r²SCAN", "program": "dft", "energy_above_hull_meV_per_atom": 36, "magnetic_order": "antiferromagnetic"}, "notes_on_the_results": {"notes": ["The gradients are for atoms at rest. Vzz is the tensor's principal value of largest size, in 10²¹ V/m², and η its asymmetry. C_Q is the size of eQVzz/h, for ¹³⁷Ba, which has spin 3/2 and Q = +236 mb (Stone, IAEA, INDC(NDS)-0833, 2021). A site's number counts its element's sites in the structure's order. None is given as a value, since a gradient at Ba didn't settle.", "At Ba1, Vzz = −2.75 to −2.61 along c and η = 0, so ¹³⁷Ba has C_Q = 14.9 to 15.7 MHz and its NQR line at 7.44 to 7.84 MHz. A coarser mesh of k-points changes it by 5%.", "The gradient at Ba2 didn't settle, since its Vzz of about −0.39 changes by 0.17 on a coarser mesh of k-points.", "At Ba3, Vzz = −3.34 along c and η = 0, so ¹³⁷Ba has C_Q = 19.1 MHz and its NQR line at 9.53 MHz.", "Vzz at other sites: Sr −2.01, Ca −0.71 to −0.63.", "At another element's site that isn't called unsure, a coarser mesh of k-points may change the gradient by up to a quarter, or by 0.04 × 10²¹ V/m² where it is small.", "The remaining notes are on the crystal's structure and ground state.", "Another structure of this formula, one from Alexandria in space group Fmmm, lies 12 meV per atom below the crystal.", "DFT often gives a metal weak moments that the real one lacks, so this one's may not be real."]}, "run_times": {"this_property": ["r²SCAN single point with electric field gradients, 2 runs (9 atoms, spin-polarised): 26 min (441 k-points) and 39 min (900 k-points) on 16 vCPUs (Intel Xeon)."]}}